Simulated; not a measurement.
{"molecule": "MgMeCl", "what": "The cross section and rate for the ionisation of chloro(methyl)magnesium by electrons, with its polarisability, in the gas", "formula": "CH3ClMg", "ligands": {"Me": "methyl"}, "about": "Each species is calculated as one molecule in vacuum, in its lowest form found. Molecules are chosen to fill series, and some have never been made.", "series": ["The ions of MMeCl, in the gas", "The ions of MgClX, in the gas", "The ions of MgMeX, in the gas", "The ions of MgMe₂₋ₙClₙ, in the gas"], "method": {"structure": "The lowest form found of the neutral, a singlet, from starts that the learned potential OrbMol-v2 proposed. It was relaxed in ωB97X-D3(BJ), in PySCF.", "cross_section": "The binary-encounter-Bethe (BEB) model of Kim and Rudd (Phys. Rev. A 50, 3954), a formula with no fitted constant, on the binding and kinetic energies of Hartree–Fock orbitals from PySCF 2.15.1. Those are in def2-TZVP. The level with the largest share (97%) of the orbital that ωB97X-D3(BJ)'s ion lacks is moved to ωB97M-V's vertical ionisation energy, as is any that lies above that, and the others keep Hartree–Fock's energies, which are often too deep. The rates depend strongly on those levels, so they're rougher than the peak. It's the total over all the ions that a collision gives, but leaves out excitation followed by autoionisation. Orbitals of like energies are listed together. Atoms beyond Ne have that basis uncontracted, and SBKJC core potentials, after Huo and Kim (Chem. Phys. Lett. 319, 576). Ionisation from those cores is left out.", "on_G₀W₀'s_levels": "The same sum, on ωB97X-D3(BJ)'s orbitals in that basis, with their binding energies from PySCF's G₀W₀ (density-fitted, by analytic continuation), and with no level moved. Each estimates a band of the photoelectron spectrum, without spin–orbit coupling, though beyond about 20 eV a real band often breaks up into satellites. Levels that DFT puts deeper than 40 eV only keep DFT's energies, and are marked so. A level's make-up is Löwdin's, in the free atoms' orbitals.", "dipole_and_polarisability": "ωB97M-V without its VV10 term, in PySCF, with all electrons in x2c-TZVPPall and diffuse functions. The polarisability is the electronic part alone, from the dipole in small static fields."}, "checks_against_measurements": ["On 13 measured peak cross sections of main-group molecules (etchants, CO2 and halides of Si, Ga, Ge and Sn), BEB on Hartree–Fock's levels is off by a mean of 1.54 Å² (20.6%), and it misses the limits that were set beforehand (20% in values, 50% in their differences, and 85% of those with the right sign). Its mean signed error is -9.8%, and its largest is 3.71 Å². Its differences between related molecules are 38% off, and 10 of the 11 that are clearly not zero have the right sign. On those 13, BEB on G₀W₀'s levels is off by 22.7%, and misses the limits too. On 7 more (alcohols, oxides of nitrogen and C2H2), which are too few to judge, the two are off by 12.5% and 20.6%, or 16.1% and 19.5% with a rough value for SiMe4.", "The rates, and the cross sections away from the peak, aren't checked.", "On 240 measured photoelectron bands up to 20 eV, of 50 small closed-shell molecules with no metal (matched in order), G₀W₀ is off by a mean of 0.24 eV (1.6%) and at most 1.0 eV, which passes the limit of 3% that was set beforehand. On 58 measured first bands of closed shells, many with heavy atoms, G₀W₀ is off by a mean of 0.15 eV (1.3%) and at most 0.5 eV, which passes the limit of 3% that was set beforehand. Radicals' aren't checked.", "On 16 measured polarisabilities (of hydrides, halides, three metallocenes and OsO4), ωB97M-V is off by a mean of 0.31 Å³ (3.6%), which passes the limit of 6% that was set beforehand, as do its trends. It had no case like this one, so this counts as unchecked."], "vertical_ionisation_energy_eV": {"ωB97M-V": 10.03, "PBE0-D3(BJ)": 9.82, "r²SCAN-D4": 9.66, "B2GP-PLYP-D3(BJ)": 9.91, "CCSD(T)": 9.98}, "Hartree–Fock_orbitals_[binding_eV,kinetic_eV,electrons]": [[10.4, 23.1, 2, "moved to the ionisation energy"], [11.8, 21.6, 4], [13.0, 20.6, 2], [14.4, 24.8, 4], [24.5, 32.1, 2], [28.1, 14.3, 2], [304.4, 435.9, 2]], "BEB_cross_section_Å²": {"12 eV": 0.355, "15 eV": 1.7, "20 eV": 4.12, "30 eV": 6.97, "50 eV": 8.95, "70 eV": 9.13, "100 eV": 8.58, "200 eV": 6.47, "500 eV": 3.64, "1000 eV": 2.17}, "its_peak": {"eV": 64, "Å²": 9.15}, "BEB_rate_coefficient_for_Maxwellian_electrons_m³_per_s": {"kT = 2 eV": {"value": 2.5e-16, "with_the_methods'_highest_and_lowest_ionisation_energies": [2.5e-16, 2.9e-16]}, "kT = 3 eV": {"value": 2.2e-15, "with_the_methods'_highest_and_lowest_ionisation_energies": [2.2e-15, 2.4e-15]}, "kT = 5 eV": {"value": 1.4e-14, "with_the_methods'_highest_and_lowest_ionisation_energies": [1.4e-14, 1.5e-14]}, "kT = 10 eV": {"value": 7.1e-14, "with_the_methods'_highest_and_lowest_ionisation_energies": [7.1e-14, 7.3e-14]}}, "on_G₀W₀'s_levels": {"G₀W₀_levels_[binding_eV,kinetic_eV,electrons,make-up]": [[10.1, 23.8, 2, "76% C 2p"], [11.4, 21.7, 4, "99% Cl 3p"], [12.5, 20.4, 2, "85% Cl 3p"], [13.8, 25.3, 4, "59% C 2p, 39% H 1s"], [21.6, 32.9, 2, "53% C 2s, 43% H 1s"], [23.8, 14.4, 2, "95% Cl 3s"], [278.6, 435.5, 2, "99% C 1s", "DFT's"]], "BEB_cross_section_Å²": {"12 eV": 0.45, "15 eV": 2.01, "20 eV": 4.55, "30 eV": 7.63, "50 eV": 9.67, "70 eV": 9.8, "100 eV": 9.17, "200 eV": 6.88, "500 eV": 3.86, "1000 eV": 2.29}, "its_peak": {"eV": 62, "Å²": 9.85}, "BEB_rate_coefficient_for_Maxwellian_electrons_m³_per_s": {"kT = 2 eV": 2.9e-16, "kT = 3 eV": 2.5e-15, "kT = 5 eV": 1.6e-14, "kT = 10 eV": 7.8e-14}, "agreement": "Its first level, at 10.07 eV, is within 1% of ωB97M-V's vertical ionisation energy. Its peak is 8% above that on Hartree–Fock's levels, and its rate at kT = 3 eV is 14% above theirs."}, "in_ωB97M-V": {"dipole_moment_D": 2.14, "mean_polarisability_Å³": 7.96}, "atoms_in_ωB97X-D3(BJ)_Å": "Mg 0.000 0.000 0.000; C -0.499 1.133 -1.654; H -1.552 1.428 -1.638; H -0.329 0.584 -2.585; H 0.095 2.051 -1.705; Cl 0.538 -1.197 1.754", "run_times": ["ωB97X-D3(BJ) relaxations of a neutral species, with its vibrations, and its single points in four functionals and with spin–orbit coupling, and its ions at that structure, its Hartree–Fock orbitals and its dipole in small fields, in PySCF (6 atoms): 101 s on 4 vCPUs (AMD EPYC).", "ωB97X-D3(BJ) single points of a neutral and its cation, with the neutral's Hartree–Fock orbitals and G0W0 levels, in PySCF (6 atoms): 27 s on 4 vCPUs (AMD EPYC)."]}